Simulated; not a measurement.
{"formula": "Bi2Te3", "space_group": "C2/m", "property": "point defect", "of": {"defect": "F on Te's site", "site": ["Te", "4i", 0.4288, 0, 0.1387]}, "method": {"name": "r²SCAN+rVV10 supercell at one k-point, searched from several starting structures in PBEsol, corrected for its size, and set against HSE06's band edges", "program": "VASP 6.6.1, with our DFT code for the band edges and the permittivity, and pydefect 0.10.1 for the correction", "known_error": "Twenty donors' levels were 0.15 eV from measured ones on average, but the seven deeper than 0.1 eV were 0.4 off and the worst 1.4; formation energies were 0.5 eV off for Schottky and Frenkel pairs, nearly all in halides, and a like calculation of neutral oxygen vacancies was 0.8 eV off."}, "notes": ["F₂ is taken as no richer than at 1000 K and 1 bar, and all else is at 0 K.", "Only the nearest neighbours are listed, so longer bonds may be left out.", "The remaining notes are on the crystal's structure and ground state.", "Without spin–orbit coupling, the gap in r²SCAN+rVV10 of a compound of Pb, Bi or Po can be far wider than the real one, as it is in PbTe and Bi₂Te₃.", "With spin–orbit coupling a gap in r²SCAN+rVV10 is usually too narrow, so it needn't be nearer the real one than the gap without."], "caution": "Some of these results are doubtful; see the notes after them.", "values": {"host_band_gap_eV": 0.54, "stable_charges": [1, 0], "transition_levels": [{"charges": "+1/0", "above_valence_band_eV": 0.54, "below_conduction_band_eV": 0.0, "kind": "shallow donor"}], "formation_energy_with_fermi_level_at_valence_band_top_eV": {"+1": 0.46, "0": 0.99, "-1": 1.87}, "formation_energy_with_fermi_level_in_mid_gap_eV": 0.73, "growth_for_these_energies": {"favours_the_defect": "most", "chemical_potentials_from_elements_at_0_K_eV": {"F": -3.4, "Te": -0.02}, "in_equilibrium_with": ["the phases into which the crystal would decompose, in its place", "solid Bi₈Te₉ from the Materials Project", "solid BiF₃ from the Materials Project"]}}, "structure": {"cell": {"a": 15.743, "b": 4.322, "c": 10.221, "beta": 94.42}, "sites": [["Bi", "4i", 0.0225, 0, 0.2891], ["Bi", "4i", 0.2319, 0, 0.6937], ["Te", "4i", 0.1737, 0, 0.1364], ["Te", "4i", 0.3641, 0, 0.5049], ["Te", "4i", 0.4288, 0, 0.1387]], "relaxed_in": "r²SCAN+rVV10", "starting_structure": "a calculated one from the Materials Cloud three-dimensional crystals database, as copied in the data set Massive Atomic Diversity"}, "ground_state": {"method": "r²SCAN+rVV10", "program": "our DFT code", "energy_above_hull_meV_per_atom": 66, "magnetic_order": "none"}, "notes_on_the_results": {"notes": ["Charges from +1 to −1 were calculated, in a supercell of 50 atoms whose images lie 10.2 Å apart. There, at one mean-value k-point, away from Γ, VASP relaxed ten defect structures with PBEsol, and then, with r²SCAN+rVV10, the best at each charge that the defect held. A relaxation stops, often at its first step in the second functional, once it is predicted to gain under 4 meV more in the first or 8 meV in the second, and that gain is counted. One that runs out of steps may have up to 50 meV left. The size correction (after Kumagai and Oba) uses a static permittivity of 20 to 104 by axis, from our DFT code's perturbation theory with r²SCAN. That functional gives this crystal a direct gap of only 0.52 eV, so the permittivity is a rough one, from a coarse k-mesh that avoids the points of high symmetry. Of three sites it is on the one that is lowest at a charge of +1, by 0.15 and 0.44 eV in PBEsol. Its other charges were started only there, and on another site its levels may differ.", "Aligned by the mean electrostatic potential, HSE06's valence-band top lies 0.17 eV below r²SCAN+rVV10's, and its conduction-band bottom 0.04 eV above r²SCAN+rVV10's, whose gap is 0.33 eV with the supercell's settings. Spin–orbit coupling is left out, and may narrow that gap by up to about 1 eV. Unless it is said below, a deep level stays put while those edges move, so its depth changes by that edge's shift.", "The level (+1/0) is shallow: no deeper state of its electron was found by a search that began in PBEsol, and a hydrogen-like model with a calculated band mass of 0.15 free-electron masses binds it by under 0.01 eV. No negative state was found to be stable in the gap (though the crossing (+1/−1) lies only 0.17 eV inside the conduction band).", "At a charge of +1, it has 2 Bi at 2.35 Å, where Te had 2 Bi at 2.98 Å, and lies 1.2 Å off the site.", "At a charge of −1 it or the atoms near it can rearrange, but the best such structure that was found misses being stable by 0.34 eV where it comes nearest: it has 2 Bi at 2.37 Å, where Te had 2 Bi at 2.98 Å, and lies 1.3 Å off the site.", "These energies put the crystal 5 meV per atom above its competing phases of other formulas, which is within the functional's error, so it is taken as level with them, which narrows the chemical potentials' range or fixes them.", "The remaining notes are on the crystal's structure and ground state.", "The crystal lies 66 meV per atom above another structure of this formula, a measured one (COD 9012064) in space group R-3m."]}, "run_times": {"this_property": ["Our DFT code, r²SCAN single point, 2 runs (10 atoms): 9 s (36 k-points) and 16 s (120 k-points) on 4 vCPUs (AMD EPYC).", "Our DFT code, r²SCAN single point with band energies, 3 runs (10 atoms, 81 k-points): from 9 s (bands at 47 k-points) to 14 s (bands at 132 k-points) on 16 vCPUs, summing to 35 s.", "Our DFT code, r²SCAN single point with band energies, 2 runs (10 atoms): 14 s (60 k-points, bands at 4 k-points) and 16 s (81 k-points, bands at 20 k-points) on 4 vCPUs (AMD EPYC).", "Our DFT code, HSE06 single point with band energies (10 atoms, 60 k-points, bands at 8 k-points): 5.0 min on 16 vCPUs (Intel Xeon).", "Our DFT code, r²SCAN DFPT permittivity and Born charges with their ground state (10 atoms, 30 k-points): 2.4 min on 16 vCPUs (AMD EPYC).", "Our DFT code, r²SCAN DFPT Γ-point phonons with their ground state (10 atoms, 30 k-points): 7.5 min on 16 vCPUs (AMD EPYC).", "pydefect, finite-size charge corrections, 9 runs: 2 to 3 s each on 4 vCPUs, summing to 22 s.", "Its runs, timed or not, include those on the perfect crystal, and any on an element, but not those behind its hull of competing phases."]}}